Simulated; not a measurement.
{"formula": "BaSr2GaO4F", "space_group": "I4/mcm", "property": "point defect", "of": {"defect": "N on O's site"}, "method": {"name": "r²SCAN supercell at one k-point, searched from several starting structures in PBEsol, relaxed in VASP, given its energies by single points in our DFT code, corrected for its size, and set against HSE06's band edges", "program": "VASP 6.6.1 for the supercells' structures, with our DFT code for their energies, our DFT code for the band edges and the permittivity, and pydefect 0.10.1 for the correction", "known_error": "Twenty-four acceptors' levels were 0.26 eV from measured ones on average, and mostly too deep; formation energies were 0.5 eV off for Schottky and Frenkel pairs, nearly all in halides, and a like calculation of neutral oxygen vacancies was 0.8 eV off. All those tests but the oxygen vacancies' had VASP's energies for the supercells, and not our DFT code's. The cells weren't relaxed again in our DFT code, which would usually change the energies only slightly. A capture's relaxation and emission peak are more sensitive to that."}, "notes": ["Charges from +3 to −1 were calculated, in a supercell of 72 atoms whose images lie 9.8 Å apart. There, at one mean-value k-point, away from Γ, VASP relaxed 17 defect structures with PBEsol, and then, with r²SCAN, the best at each charge that the defect held. A relaxation stops, often at its first step in the second functional, once it is predicted to gain under 4 meV more in the first or 8 meV in the second, and that gain is counted. One that runs out of steps may have up to 50 meV left. The size correction (after Kumagai and Oba) uses a static permittivity of 13.5 to 14.7 by axis.", "The remaining notes are on the crystal's structure and ground state.", "The gap in r²SCAN is typically 20 to 30% too narrow, by our tests."], "values": {"host_band_gap_eV": 5.73, "stable_charges": null, "transition_levels": [{"charges": "+3/+2", "above_valence_band_eV": null, "below_conduction_band_eV": null}, {"charges": "+2/+1", "above_valence_band_eV": null, "below_conduction_band_eV": null}, {"charges": "+1/0", "above_valence_band_eV": null, "below_conduction_band_eV": null}, {"charges": "0/-1", "above_valence_band_eV": 2.67, "below_conduction_band_eV": 3.07}], "formation_energy_with_fermi_level_at_valence_band_top_eV": {"+3": null, "+2": null, "+1": 0.36, "0": 1.99, "-1": 4.65}, "formation_energy_with_fermi_level_in_mid_gap_eV": 1.78, "growth_for_these_energies": {"favours_the_defect": "most", "chemical_potentials_from_elements_at_0_K_eV": {"N": -1.03, "O": -4.14}, "in_equilibrium_with": ["N₂ gas at 1000 K and 1 bar", "solid Ba₃GaO₄F (structure by analogy)", "solid BaF₂ from the Materials Project", "solid BaGa₄ from the Materials Project", "solid SrO from the Materials Project"]}, "unpaired_electrons": {"+3": null, "+2": null, "+1": 0, "0": 1, "-1": 0}, "capture_of_a_carrier": {"charge_before": 0, "captures": "electron", "zero_phonon_line_eV": 3.07, "relaxation_energy_eV": null, "mean_phonon_energy_meV": null, "huang_rhys_factor": null, "classical_barrier_to_nonradiative_capture_eV": null, "emission_peak_if_radiative_eV": null, "emission_width_at_300_K_eV": null}}, "structure": {"cell": {"a": 6.904, "c": 11.427}, "sites": [["Ba", "4a", 0, 0, 0.25], ["Sr", "8h", 0.1676, 0.6676, 0], ["Ga", "4b", 0, 0.5, 0.25], ["O", "16l", 0.1432, 0.6432, 0.3577], ["F", "4c", 0, 0, 0]], "relaxed_in": "r²SCAN", "starting_structure": "a calculated one from the Materials Cloud three-dimensional crystals database, as copied in the data set Massive Atomic Diversity"}, "ground_state": {"method": "r²SCAN", "program": "our DFT code", "energy_above_hull_meV_per_atom": 0, "magnetic_order": "none"}, "notes_on_the_results": {"notes": ["Aligned by the mean electrostatic potential, HSE06's valence-band top lies 0.79 eV below r²SCAN's, and its conduction-band bottom 0.20 eV above r²SCAN's, whose gap is 4.75 eV with the supercell's settings. Unless it is said below, a deep level stays put while those edges move, so its depth changes by that edge's shift.", "The formation energies and levels are from single points in our DFT code with r²SCAN, at the same k-point, on the structures that VASP relaxed: the perfect cell's and the defect's at charges of +3, +2, +1, 0 and −1. The elements' energies are our DFT code's too, as the chemical potentials are. The structures, the spins, the orbitals that decide which states count and the relaxation that follows a capture are VASP's. So are r²SCAN's own gap and band edges above, and the energy by which the perfect crystal traps a carrier, which therefore compares only roughly with the energies here.", "At a charge of −1, it has 1 Ga at 1.86 Å and 3 Sr at 2.41 to 2.68 Å, where O had 1 Ga at 1.86 Å and 3 Sr at 2.46 to 2.70 Å. At a charge of 0, with one unpaired electron and 78% of the atoms' spin on one N, it has 1 Ga at 1.89 Å and 3 Sr at 2.53 to 2.75 Å, where O had 1 Ga at 1.86 Å and 3 Sr at 2.46 to 2.70 Å. At a charge of +1, it has 1 O at 1.56 Å, 1 Ga at 1.94 Å and 1 Sr at 2.64 Å, where O had 1 Ga at 1.86 Å and 3 Sr at 2.46 to 2.70 Å (of which 2 Sr are now 3.37 Å away), and lies 0.8 Å off the site, and one O atom has moved 0.9 Å towards the defect's site. At a charge of +2, with one unpaired electron and 67% of the atoms' spin on one N, it has 1 O at 1.39 Å and 1 Ga at 2.04 Å, where O had 1 Ga at 1.86 Å and 3 Sr at 2.46 to 2.70 Å (of which 3 Sr are now 2.76 to 3.54 Å away), and lies 0.9 Å off the site, and one O atom has moved 0.9 Å towards the defect's site. At a charge of +3, with two unpaired electrons and 86% of the atoms' spin on one N and one O, it has 1 O at 1.28 Å, where O had 1 Ga at 1.86 Å and 3 Sr at 2.46 to 2.70 Å (of which 3 Sr are now 2.91 to 3.64 Å away and 1 Ga is now 2.20 Å away), and lies 1.0 Å off the site, and one O atom has moved 1.0 Å towards the defect's site.", "At a charge of 0 the defect can capture an electron from the conduction-band bottom, which frees 3.07 eV. The energy that the atoms then give to phonons is too sensitive to the small forces that were left on the initial structure, so it isn't given, and nor is what follows from it. Any error in HSE06's gap passes into these energies. The electron is taken from its band's edge, though by this method it first traps itself in this crystal, by perhaps 0.29 eV, which would lower the zero-phonon line by as much.", "F₂, N₂ and O₂ are taken as no richer than at 1000 K and 1 bar, and all else is at 0 K. With the Fermi level near enough to the valence-band top, or less than 1.08 eV below the conduction-band bottom, its energy is below zero, so it would form until it had pushed the Fermi level back.", "By this method, the last hole at a charge of +3 is bound hardly more deeply, if at all, than one that traps itself in the perfect crystal, which gains 0.75 eV with its self-interaction avoided. So it may belong or pass to the host, and that charge may not be stable. The charge +1 came out stable by no more than this method's error, so it may not be stable at all. Each charge's spin was chosen at a k-point that splits degenerate levels, and in PBEsol unless another came close there, so a higher one may be the true one. Only the nearest neighbours are listed, so longer bonds may be left out. HSE06 often makes so wide a gap too narrow, by a few tenths of an eV or, in the widest, by over 2 eV, so levels may lie further from one edge or both than is given, and one just inside the true gap may be missed. The edges' error also passes into the formation energies of charged states, and of those with a shallow or localised carrier.", "With two or more holes, this defect may have a lower structure than the search found, since the atoms around it can then bond or move in more ways than were tried. So the values that this is likeliest to change aren't given, and the others are for the structures that were found."]}, "run_times": {"this_property": ["Our DFT code, r²SCAN single point, 7 runs: from 5 s (18 atoms, 32 k-points) to 63 s (72 atoms, 1 k-point, spin-polarised) on 4 vCPUs (Intel Xeon), summing to 4.5 min.", "Our DFT code, HSE06 single point with band energies (18 atoms, 3×3×3 k-mesh, bands at 1 k-point): 40 s on 16 vCPUs (AMD EPYC).", "Our DFT code, r²SCAN single point with band energies (18 atoms, 75 k-points, bands at 4 k-points): 12 s on 4 vCPUs (AMD EPYC).", "Our DFT code, r²SCAN DFPT Γ-point phonons, permittivity and Born charges with their ground state (18 atoms, 32 k-points, further k-points of its own for the field's response): 28 s on 16 vCPUs (AMD EPYC).", "pydefect, finite-size charge corrections, 20 runs: 2 to 3 s each on 4 vCPUs, summing to 41 s.", "Its runs, timed or not, include those on the perfect crystal, and any on an element, but not those behind its hull of competing phases."]}}